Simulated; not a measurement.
{"film": "amorphous In–Ga–Zn oxide (In:Ga:Zn = 4:2:3)", "defect": "one H in an oxygen vacancy", "series": "Single H atoms in oxygen vacancies in amorphous In–Ga–Zn oxide (In:Ga:Zn = 4:2:3), from site to site", "method": "Plane-wave PAW DFT in our DFT code, at the one k-point (¼, ¼, ¼) and at the film's own fixed lattice. r²SCAN found the structures, with the middle of a smooth cutoff at 330 eV in the searches and then at 540 eV. HSE06, DD-PBE0 and HISS are single points at those structures, at 510 eV. DD-PBE0 has 1/ε∞ = 0.267 of exact exchange, by the film's calculated ε∞, and HISS is a double range-separated hybrid. An even number of electrons was relaxed without spin, and then tested for a lower magnetic state in r²SCAN, but in the hybrids only at saddles with a narrow gap. \"HSE06, relaxed\" is no single point, but has each structure converged again in HSE06. At each charge DFT relaxed starting structures about the site, and for a full shell that stayed there a learned potential proposed more. The lowest form at the site was taken, which needn't be the lowest in the cell. Where hops were searched, it then settled, step by step, into any lower minimum that it reaches with its electrons kept, either over less than 0.2 eV or, if that minimum is no hop away, by a way no higher than its lowest hop. Values are for the settled form unless they say otherwise. Only forms with the H on metal were searched, and a hydroxyl beside trapped electrons may lie lower. Further electrons count as the defect's if a metal within 4.2 Å of the H has a good share of them, so their trap may be a new bond beside it. Some starts at −1 moved metals or an O by 1 to 3 Å to make room for one, and how fast such a form arises is unknown. The learned potential followed up only the first round of those starts, and only where that gave a new or lower form. A formation energy has the Fermi level at the conduction edge, counts O from ½O₂ and H from ½H₂ at rest, and has Kumagai and Oba's correction for a charge's images. A level (q/q′) is the Fermi level at which those charges tie. Levels are counted from the same method's conduction edge in the perfect cell, with its atoms at rest, so a negative one is in the gap and a positive one in the band. That edge is at Γ, from a 2×2×2 mesh. Electrons that spread over more than a quarter of the atoms are the band's, and give no value. Atoms' shares and charges, lengths and harmonic wavenumbers are r²SCAN's. A free energy adds the ideal gas and three modes for each atom that comes or goes, and no other change in the film's vibrations or edges. To see whether the glass itself had relaxed, each full shell's form was undone, with any missing O put back in the best of up to 25 holes. A form one hop away wasn't, and may include such a gain. It's the end of one of the lowest few hops, and others may end lower. In, Ga and Zn count as bonded to O within 2.65, 2.35 and 2.5 Å, and to H within 2.45, 2.2 and 2.25. A bond to O is broken or made if it passes that by 0.15 Å on both sides. Coordinates are in Å from the O, the vacant site, the H or the middle of two H.", "film's_making": "The film is modelled by 6 cubic, periodic and stoichiometric cells of 168 atoms, with no surface and no hydrogen of their own. A learned potential cooled each from a melt, at 10 K/ps from 1,900 to 700 K, at no pressure. 2 more of this film's cells were dropped for beginning to crystallise. r²SCAN relaxed the cells to zero pressure, though a cube keeps a shear stress of about 1 GPa, and aged them: it put a vacancy (neutral, and +2) or a proton at each O, or a hydride beside each metal atom, relaxed, undid that and relaxed again, and kept any form that was over 0.04 eV lower with no O–O or metal–metal bond. A wider search can still find lower ones. A sputtered or ALD film isn't made so, and its structure may differ.", "known_errors": "At 34 sites r²SCAN's search was repeated with twice the effort and another seed. Of their 60 forms, 49 kept their energy within 0.05 eV. Seven came out lower, by up to 0.4 eV (about 30% of r²SCAN's gap), and four higher, by up to 0.75. Forms in five compositions were relaxed again in cells eight times as large, in r²SCAN at the lower cutoff and with no new search. Some bare vacancies then gave their electrons to the band, and fell by 0.4 to 1.5 eV (30% of r²SCAN's gap or more), so the small cell can hold forms that a film wouldn't. They were all three neutral ones whose filled level lay within 0.3 eV of the conduction edge, three of 13 from there to 0.7, and seven of nine at +1 within 0.6, but none of 13 deeper forms. With electrons kept at the defect, 39 levels moved by 0.05 eV (root mean square; 4% of that gap), and 81 formation energies by 0.06, but 20 others, in which more than five atoms move over 0.5 Å, by 0.18 (15%). At the same structures, 16 r²SCAN levels differed in VASP by 0.04 eV, and 40 formation energies by 0.07 (root mean squares; 3 and 5% of the gap). From each method's conduction edge, 29 levels lay on average 0.57 eV higher in r²SCAN than in the RPA with G₀W₀'s edge, and 0.40 higher in HSE06 (19 and 14% of G₀W₀'s gap). DD-PBE0's and HISS's differed from the RPA's by 2 and 5% of it (root mean squares), though their gaps are 17% wider. Those tests were made before starts that rearrange the film were added at −1. With about twice the starts, that form's energy then stayed within 0.05 eV at 11 of 16 sites, fell at two, by up to 0.7 eV (about half of r²SCAN's gap), and rose at three, by up to 0.5. In cells eight times as large, 20 forms with two electrons trapped beside one H were relaxed again too. Five of the nine whose filled level lay over r²SCAN's conduction edge or within 0.3 eV of it gave them to the band, but none of 11 deeper ones. With their electrons kept, their levels moved by 0.05 eV (root mean square; 3% of r²SCAN's gap). ", "lab_check": "We found no measured thermodynamic level or formation energy of this defect in an amorphous film, so those and their trends with composition are unchecked. In crystalline ZnO, r²SCAN makes H on an O site a shallow donor, as is observed. Five of hydrogen's harmonic wavenumbers in crystalline ZnO and In₂O₃ were 5.3% from measured ones in r²SCAN (root mean square, with the stretches' anharmonicity taken out), which just misses our bar of 5%. This defect's two were 8% low and 5% high. HSE06's gap of amorphous InGaZnO₄ is 21% under measured ones, and DD-PBE0's and HISS's are 8 to 9% over.", "cell": {"atoms": "In32 Ga16 Zn24 O96", "side_Å": 12.93, "film's_density_g/cm³": 6.04}, "site": "cell 2, site 113 (In3), an O that was chosen at random, apart from its cell's others", "that_O_in_the_perfect_film": {"its_metals_(and_how_many_O_each_has)": "In at 2.05 Å (5 O), In at 2.10 Å (5 O), In at 2.11 Å (6 O)", "Bader_charge_e": -1.29, "electron's_potential_energy_over_the_mean_at_O_eV": 0.27, "atoms_within_3.5_Å_xyz": "O 0.00 0.00 0.00; In -0.29 2.00 0.35; In -0.05 -1.13 1.77; In 0.35 -0.81 -1.92; O 1.41 -2.30 -0.68; O 2.06 -0.75 1.89; O -2.27 -1.04 1.61; O -1.51 -1.76 -1.87; Ga 2.69 -1.39 0.30; Zn -2.51 -1.79 -0.17; O -2.04 2.14 -0.90; O 1.80 2.46 0.55; O 0.38 2.94 -1.55; O -1.26 0.62 -3.08; O 1.88 0.40 -2.82; O 3.35 -0.12 -0.81; In 2.54 1.91 -1.35"}, "cell's_gap_eV": {"r²SCAN": 1.25, "HSE06": 2.36, "DD-PBE0": 3.23, "HISS": 3.31, "HSE06, relaxed": 2.39}, "calculated_static_permittivity_in_the_correction": 13.1, "charges": [{"charge": "+1", "starting_structures": "28", "hydrogen_is": "H on metal", "hydrogen": [{"nearest_O_Å": 2.518, "its_metals": "In at 1.86 Å (4 O), In at 2.05 Å (5 O)", "Bader_charge_e": -0.47}], "from_the_chosen_site_Å": 0.32, "film's_change": {"furthest_move": "O by 0.47 Å"}, "atoms_within_3.5_Å_xyz": "H 0.00 0.00 0.00; In -0.38 1.74 0.56; In 0.24 -0.98 -1.79; O 1.01 -2.30 -0.16; In -0.10 -1.49 2.07; O -2.11 1.82 -0.70; O 1.70 2.19 0.76; O -2.17 -1.00 1.64; O 1.88 -0.81 2.08; O -1.58 -1.92 -1.64; O 0.28 2.74 -1.33; Ga 2.58 -1.55 0.55; O 1.77 0.22 -2.61; In 2.46 1.74 -1.15; O -1.37 0.42 -2.90; Zn -2.64 -1.97 0.01; O 3.23 -0.33 -0.61; Ga -1.13 2.24 -2.43", "H's_wavenumbers_cm⁻¹": [1459, 699, 578], "formation_energy_eV": {"r²SCAN": 2.99, "HSE06": 3.0, "DD-PBE0": 3.38, "HISS": 3.63, "HSE06, relaxed": 3.03}, "of_which_the_images'_correction_in_r²SCAN_eV": 0.11, "a_lower_form_one_hop_away": {"hop": "from H on metal to a hydroxyl", "barrier_in_r²SCAN_eV": 1.01, "formation_energy_eV": {"r²SCAN": 2.26, "HSE06": 2.2, "DD-PBE0": 2.6, "HISS": 2.96, "HSE06, relaxed": 2.23}}, "to_add_for_a_free_energy_eV": {"for its O, against 0.2 bar of O₂": {"100 °C": -0.38}, "for its H, against 0.05 bar of H₂": {"100 °C": 0.28, "250 °C": 0.4}, "note": "Those two gases can't be in equilibrium together. In H₂, water sets a far lower potential for O, which wasn't calculated."}}, {"charge": "0", "starting_structures": "5, of which 4 gave electrons to the conduction band", "hydrogen_is": "H on metal", "hydrogen": [{"nearest_O_Å": 2.777, "its_metals": "In at 1.89 Å (4 O), In at 1.91 Å (4 O)", "Bader_charge_e": -0.45}], "trapped_electrons": {"of_the_highest_filled_level": "In with 4 O has 28% (and gains 0.48 e)"}, "from_the_chosen_site_Å": 0.6, "film's_change": {"furthest_move": "O by 2.08 Å", "move_over_0.5_Å": "4 O", "bonds_broken": "1 In–O and 1 Zn–O", "bonds_made": "1 Zn–O"}, "trapped_electrons'_Kohn–Sham_level_eV": {"r²SCAN": 0.13, "HSE06": -0.27, "DD-PBE0": -1.01, "HISS": -0.66, "HSE06, relaxed": -0.46}, "formation_energy_eV": {"r²SCAN": 5.48, "HSE06": 5.45, "DD-PBE0": 5.51, "HISS": 6.01, "HSE06, relaxed": 5.44}}, {"charge": "−1", "starting_structures": "80, of which 55 gave electrons to the conduction band, 3 went to another place or bonding and 1 trapped their charge elsewhere in the film", "hydrogen_is": "H on metal", "hydrogen": [{"nearest_O_Å": 2.565, "its_metals": "In at 1.79 Å (5 O), In at 2.13 Å (3 O), In at 2.30 Å (6 O)", "Bader_charge_e": -0.47}], "trapped_electrons": {"of_the_highest_filled_level": "In with 3 O has 18% (and gains 0.64 e), In with 4 O has 17% (and gains 0.53 e)", "closest_of_those_metals": "In–In at 2.75 Å, against 3.44 in the perfect film"}, "from_the_chosen_site_Å": 1.27, "film's_change": {"furthest_move": "In by 0.66 Å", "move_over_0.5_Å": "1 In and 2 O", "bonds_broken": "1 In–O and 1 Ga–O", "bonds_made": "1 In–O and 1 Ga–O"}, "atoms_within_3.5_Å_xyz": "H 0.00 0.00 0.00; In -0.13 -1.38 -1.13; In -0.85 0.87 1.75; In 1.85 1.26 -0.53; O -0.11 2.35 -1.02; O 1.51 -0.30 -2.15; O 1.05 2.08 1.34; O 2.72 -0.70 0.10; O -2.52 1.22 0.30; Ga -1.77 1.74 -1.34; O 0.69 -2.77 0.37; O -1.86 0.09 -2.22; Ga 2.10 -1.97 1.26; O -2.04 -2.25 -0.86; In -0.65 -1.64 2.86; O 1.53 -1.33 2.85", "H's_wavenumbers_cm⁻¹": [1602, 824, 644], "trapped_electrons'_Kohn–Sham_level_eV": {"r²SCAN": -0.08, "HSE06": -0.69, "DD-PBE0": -1.48, "HISS": -1.23, "HSE06, relaxed": -0.74}, "formation_energy_eV": {"r²SCAN": 4.45, "HSE06": 4.02, "DD-PBE0": 3.68, "HISS": 3.97, "HSE06, relaxed": 3.98}, "of_which_the_images'_correction_in_r²SCAN_eV": 0.1, "to_add_for_a_free_energy_eV": {"for its O, against 0.2 bar of O₂": {"100 °C": -0.38}, "for its H, against 0.05 bar of H₂": {"100 °C": 0.31}, "note": "Those two gases can't be in equilibrium together. In H₂, water sets a far lower potential for O, which wasn't calculated."}}], "level_(+1/−1)_from_the_conduction_edge_eV": {"r²SCAN": 0.73, "HSE06": 0.51, "DD-PBE0": 0.15, "HISS": 0.17, "HSE06, relaxed": 0.48}, "that_level_with_the_lower_forms_one_hop_away_eV": {"r²SCAN": 1.1, "HSE06": 0.91, "DD-PBE0": 0.54, "HISS": 0.51, "HSE06, relaxed": 0.88}, "stable_charge_at_the_conduction_edge,_before_any_hop": {"r²SCAN": "+1", "HSE06": "+1", "DD-PBE0": "+1", "HISS": "+1", "HSE06, relaxed": "+1"}, "those_methods_agree_on_it": true, "formation_energy_of_this_site's_vacancy_with_no_H,_before_any_settling_elsewhere,_by_charge_eV": {"+2": {"r²SCAN": 3.24, "HSE06": 3.52, "DD-PBE0": 4.31, "HISS": 4.81, "HSE06, relaxed": 3.58}, "0": {"r²SCAN": 3.29, "HSE06": 3.08, "DD-PBE0": 3.13, "HISS": 3.49, "HSE06, relaxed": 3.07}}, "energy_of_filling_it_from_H₂,_for_each_H,_with_electrons_at_the_conduction_edge_eV": {"from charge 0 to +1": {"r²SCAN": -0.3, "HSE06": -0.09, "DD-PBE0": 0.25, "HISS": 0.14, "HSE06, relaxed": -0.04}, "from charge +2 to +1": {"r²SCAN": -0.25, "HSE06": -0.52, "DD-PBE0": -0.93, "HISS": -1.18, "HSE06, relaxed": -0.55}}, "notes": ["At charge 0, in r²SCAN, HSE06 and relaxed HSE06, the highest filled level lies over the conduction edge or within 0.6 eV of it, so in a larger cell the band may take its electrons.", "At charge 0, the form given is a separate and much higher structure, and not the lowest charge's form with one electron fewer, so no level is taken from it.", "At charge −1, in r²SCAN, the highest filled level lies over the conduction edge or within 0.3 eV of it, so in a larger cell the band may take its electrons."], "note_on_the_runs": "A run of rough relaxations has up to four, with the time of all and the steps of the longest.", "run_times": ["rough r²SCAN relaxations of a search, in our DFT code, 15 runs (168 atoms): 41 to 412 s each on 8 vCPUs (AMD EPYC).", "relaxations with a learned potential, and not DFT, 2 runs (168 atoms): 8 to 10 s each on one shared H100.", "rough r²SCAN relaxations of a search, in our DFT code, 23 runs (168 atoms): 110 to 1,385 s each on 4 vCPUs (AMD EPYC, Intel Xeon).", "r²SCAN relaxation and single point, in our DFT code, 4 runs (168 atoms): 188 to 840 s each on 8 vCPUs (AMD EPYC, Intel Xeon).", "single points in HSE06, DD-PBE0, HISS, with the search for lower states, in our DFT code, 2 runs (168 atoms): 38 to 47 s each on one H200.", "HSE06 relaxation and single point, in our DFT code, 2 runs (168 atoms): 21 to 31 s each on one H200.", "r²SCAN force constants by finite differences, in our DFT code, 3 runs (168 atoms): 164 to 506 s each on 8 vCPUs (AMD EPYC, Intel Xeon).", "single points in HSE06, DD-PBE0, HISS, with the search for lower states, in our DFT code, 2 runs (168 atoms): 47 to 154 s each on one H100.", "HSE06 relaxation and single point, in our DFT code, 2 runs (168 atoms): 34 to 76 s each on one H100.", "the molecule O₂ in each method, in our DFT code (2 atoms): 291 s on 8 vCPUs (AMD EPYC).", "the molecule H₂ in each method, in our DFT code (2 atoms): 179 s on 8 vCPUs (AMD EPYC).", "single points in r²SCAN, HSE06, DD-PBE0, HISS, with the search for lower states, in our DFT code (168 atoms): 125 s on one H200.", "single points in HSE06, with the search for lower states, in our DFT code (168 atoms): 36 s on one H200."]}